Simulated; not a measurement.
{"material": "P6₃/mcm Y₅Si₃(10-10) on P4/mmm Ba₂Nb₅O₉(001)", "family": "joints between two conductors", "design": {"substrate": "Ba2Nb5O9", "film": "Y5Si3", "fit": 1}, "method": "One abrupt interface between two stoichiometric slabs in vacuum, at 0 K, with the film strained to the substrate. Indices are on the axes of each space group's standard setting. Each crystal was relaxed beforehand in r²SCAN+rVV10 in VASP. The learned potential PET-MAD ranked its faces and endings, and with D3 chose the arrangement, and but for magnetic metals and some other magnets set the film's thinning and inner displacements and each slab's far face, which DFT holds as they are. r²SCAN+rVV10 in our DFT code (PAW, 480 eV, dipole correction) relaxed up to 6 Å on each side of the interface, and the same atoms of each slab alone, for up to three pairs of endings. The values are those of the pair with the highest work of separation less the cost of its two cuts, which is the potential's less what the bare slabs gain in DFT.", "check_against_measurements": {"summary": "The works were compared with published values for 30 pairs. The 6 pairs of solid elements, whose values rest on estimated surface energies, were 0.27 J/m² off (root mean square), but the 24 of a metal on a carbide, nitride or boride, mostly measured as liquid drops and then raised by 28% (the median by which the solid metals' calculated surface energies exceed their liquids' measured surface tensions), were 1.3 J/m² too high on average, and their differences hardly beat predicting none (1.15 against 1.26 J/m²). The work functions of 41 faces, nearly all of elements, were 0.31 eV off, and 0.11 eV too low on average. Works between other compounds, and the distance, are unchecked. About a fifth of the library was added after this comparison: most of its magnets, ordered alloys and semimetals, every crystal of over 24 atoms, and those with Pr, Nd or a noble gas.", "properties": {"work of separation": {"bar": "missed, with an error in a change of 1.18 J/m², against a bar of 0.45 and 1.44 for predicting no change", "least_change_taken_as_resolved": "1.45 J/m²"}, "contact potential": {"bar": "missed, with an error in a change of 0.41 eV, against a bar of 0.30 and 0.82 for predicting no change", "least_change_taken_as_resolved": "0.45 eV"}}}, "warnings": ["Nothing tests how far the two crystals would react in time, or whether this interface could be grown. Other faces, endings or oxygen contents can give very different values."], "substrate": {"formula": "Ba2Nb5O9", "space_group": "P4/mmm", "lattice_lengths_A": [4.168, 4.168, 12.203], "face": "(001)", "cells_in_the_ending": 1, "outer_planes_before_relaxing": "NbO₂, Nb₂O at 2.1 Å", "on_the_relaxed_bare_face": "each element's outermost atom lies at a depth of 0.0 Å for O, 0.1 Å for Nb and 6.1 Å for Ba", "bare_work_function_eV": 3.07}, "film": {"formula": "Y5Si3", "space_group": "P6_3/mcm", "lattice_lengths_A": [8.437, 8.437, 6.378], "face": "(10-10)", "cells_in_the_ending": 1, "outer_planes_before_relaxing": "Y₂, Y₂ at 0.7 Å, Si₂ at 1.1 Å, Si₂ at 2.6 Å", "on_the_relaxed_bare_face": "each element's outermost atom lies at a depth of 0.0 Å for Y and 0.8 Å for Si", "note": "The lattice lengths are the unstrained crystal's, and the bare levels the strained film's.", "bare_work_function_eV": 2.97}, "fit": "2 cells of Y₅Si₃(10-10) on 6 of Ba₂Nb₅O₉(001), with [1-210] along [100], in 104.2 Å² and 160 atoms; the film is strained by −1.2% and −2.0% in the plane and +0.8% along its normal", "values": {"work_of_separation_J_per_m2": 2.31, "shortest_distance_across_A": 2.29, "contact_potential_eV": -0.1}, "standard_errors": {}, "definitions": {"work_of_separation_J_per_m2": "The energy to part the interface into two relaxed slabs, with the film still strained.", "shortest_distance_across_A": "The shortest distance between an atom of the substrate and one of the film.", "contact_potential_eV": "The film's work function less the substrate's, on the bare faces that join."}, "search": ["the learned potential PET-MAD, with D3's dispersion, relaxed 48 placings of 6 pairs of endings, and has a work of separation of 2.35 J/m² for this one", "Ba₂Nb₅O₉ ends, before relaxing and in one cell of its face, in NbO₂, Nb₂O at 2.1 Å", "Y₅Si₃ ends, before relaxing and in one cell of its face, in Y₂, Y₂ at 0.7 Å, Si₂ at 1.1 Å, Si₂ at 2.6 Å"], "other_endings": ["in the same DFT with Y₅Si₃ ending in Y₂Si₂, Y₂ at 1.8 Å, Y₂ at 2.4 Å, Si₂ at 2.9 Å, which ranks 0.45 J/m² behind: contact potential +0.01 eV and work of separation 1.86 J/m², with a bare work function of 3.08 eV for Y₅Si₃ and Y–O nearest across (its joined cell's furthest atom, of Y, moved 1.55 Å; less sure, for a rearranged joined cell)", "in the same DFT with Y₅Si₃ ending in Si₂, Y₂ at 0.4 Å, Y₂ at 1.1 Å, Y₂Si₂ at 2.9 Å, which ranks 0.64 J/m² behind: contact potential +1.29 eV and work of separation 1.69 J/m², with a bare work function of 4.36 eV for Y₅Si₃ and Y–O nearest across (its joined cell's furthest atom, of Y, moved 1.29 Å; less sure, for a rearranged joined cell)"], "bonding": "shortest distance across 2.29 Å (Y–O, the film's atom first); contacts within 1.17 times their covalent radii and 0.7 Å of both atoms' shortest: Y–O 20.1 per nm² at 2.29–2.97 Å, Y–Nb 4.8 per nm² at 2.72–3.10 Å, Si–Nb 2.9 per nm² at 2.76–2.85 Å", "structure": {"cell_A": [[8.336, 0.0, 0.0], [0.0, 12.504, 0.0], [0.0, 0.0, 38.4]], "symbols": "Ba O Nb O O O Ba O O Nb Nb Nb O Nb O O Ba O Nb O O O Ba O O Nb Nb Nb O Nb O O Ba O Nb O O O Ba O O Nb Nb Nb O Nb O O Ba O Nb O O O Ba O O Nb Nb Nb O Nb O O Ba O Nb O O O Ba O O Nb Nb Nb O Nb O O Ba O Nb O O O Ba O O Nb Nb Nb O Nb O O Y Y Si Si Y Y Y Y Si Si Si Si Y Y Y Y Y Y Si Si Y Y Y Y Si Si Si Si Y Y Y Y Y Y Si Si Y Y Y Y Si Si Si Si Y Y Y Y Y Y Si Si Y Y Y Y Si Si Si Si Y Y Y Y", "substrate_atoms": 96, "positions_from_the_learned_potential_A": [[0.01, 12.5, 6.87], [2.08, 2.08, 6.74], [2.08, 2.08, 8.72], [8.34, 2.08, 8.7], [2.09, 12.5, 8.7], [2.08, 2.08, 10.69], [0.0, 12.5, 10.84], [8.33, 2.1, 12.75], [2.07, 0.0, 12.7], [2.08, 2.1, 12.88], [0.0, 2.08, 14.87], [2.04, 0.07, 14.8], [8.29, 0.0, 14.84], [1.99, 2.05, 16.99], [8.26, 2.09, 17.07], [1.91, 0.03, 16.95], [0.01, 4.17, 6.87], [2.08, 6.25, 6.74], [2.08, 6.25, 8.72], [8.34, 6.25, 8.7], [2.09, 4.16, 8.7], [2.08, 6.25, 10.69], [0.0, 4.17, 10.84], [0.02, 6.26, 12.76], [2.1, 4.18, 12.8], [2.11, 6.25, 12.9], [0.07, 6.25, 14.87], [2.1, 4.19, 14.95], [0.03, 4.16, 14.92], [2.26, 6.38, 17.0], [0.17, 6.3, 17.1], [2.13, 4.22, 17.13], [0.01, 8.33, 6.87], [2.08, 10.41, 6.74], [2.08, 10.42, 8.72], [8.34, 10.42, 8.7], [2.09, 8.33, 8.7], [2.08, 10.42, 10.69], [0.0, 8.34, 10.84], [8.33, 10.4, 12.72], [2.09, 8.33, 12.73], [2.08, 10.42, 12.86], [8.28, 10.42, 14.81], [2.11, 8.31, 14.84], [0.02, 8.34, 15.02], [1.96, 10.54, 16.73], [8.23, 10.45, 17.02], [2.05, 8.47, 16.99], [4.18, 12.5, 6.87], [6.25, 2.08, 6.74], [6.25, 2.08, 8.72], [4.17, 2.08, 8.7], [6.25, 12.5, 8.7], [6.25, 2.08, 10.69], [4.17, 12.5, 10.84], [4.16, 2.1, 12.72], [6.24, 12.5, 12.7], [6.25, 2.08, 12.85], [4.14, 2.07, 14.83], [6.22, 12.49, 14.81], [4.12, 12.5, 14.87], [6.24, 2.03, 16.79], [4.13, 2.01, 16.99], [6.17, 12.45, 16.94], [4.18, 4.17, 6.87], [6.25, 6.25, 6.74], [6.25, 6.25, 8.72], [4.17, 6.25, 8.7], [6.25, 4.16, 8.7], [6.25, 6.25, 10.69], [4.17, 4.17, 10.84], [4.18, 6.25, 12.76], [6.25, 4.17, 12.68], [6.27, 6.26, 12.88], [4.2, 6.25, 14.88], [6.29, 4.16, 14.78], [4.19, 4.16, 15.02], [6.47, 6.08, 16.84], [4.36, 6.18, 17.06], [6.2, 4.07, 16.9], [4.18, 8.33, 6.87], [6.25, 10.41, 6.74], [6.25, 10.42, 8.72], [4.17, 10.42, 8.7], [6.25, 8.33, 8.7], [6.25, 10.42, 10.69], [4.17, 8.34, 10.84], [4.16, 10.41, 12.72], [6.26, 8.33, 12.77], [6.24, 10.41, 12.88], [4.18, 10.42, 14.84], [6.27, 8.33, 14.91], [4.19, 8.33, 15.0], [6.13, 10.38, 17.0], [4.04, 10.54, 16.96], [6.41, 8.24, 17.07], [6.6, 10.17, 31.66], [1.85, 0.8, 31.66], [1.07, 10.16, 31.47], [7.38, 0.79, 31.47], [3.21, 10.17, 29.78], [5.25, 0.79, 29.78], [0.06, 11.73, 29.1], [0.06, 8.61, 29.09], [2.6, 0.79, 28.81], [5.86, 10.17, 28.81], [1.71, 10.17, 27.1], [6.75, 0.79, 27.1], [4.23, 11.73, 26.7], [4.23, 8.61, 26.7], [1.08, 0.79, 26.04], [7.38, 10.17, 26.04], [2.09, 10.17, 24.24], [6.36, 0.79, 24.24], [5.12, 10.17, 24.24], [3.34, 0.8, 24.24], [7.39, 10.24, 22.38], [1.04, 0.82, 22.41], [4.11, 11.74, 21.86], [4.35, 8.6, 21.95], [6.71, 0.49, 21.23], [1.72, 10.17, 21.37], [5.99, 10.29, 19.8], [2.34, 1.64, 19.84], [0.47, 11.8, 19.1], [0.09, 8.49, 18.27], [4.75, 0.37, 18.68], [3.32, 9.7, 18.99], [6.6, 3.92, 31.66], [1.85, 7.05, 31.66], [1.07, 3.91, 31.47], [7.38, 7.04, 31.47], [3.21, 3.92, 29.78], [5.25, 7.04, 29.78], [0.06, 5.48, 29.1], [0.06, 2.36, 29.09], [2.6, 7.04, 28.81], [5.86, 3.92, 28.81], [1.71, 3.92, 27.1], [6.75, 7.05, 27.1], [4.23, 5.48, 26.7], [4.23, 2.36, 26.7], [1.08, 7.04, 26.04], [7.38, 3.92, 26.04], [2.09, 3.92, 24.24], [6.36, 7.05, 24.24], [5.12, 3.92, 24.24], [3.34, 7.06, 24.24], [7.49, 4.04, 22.57], [1.05, 7.25, 22.4], [3.97, 5.45, 21.86], [4.53, 2.41, 21.68], [6.75, 6.7, 21.38], [1.73, 3.51, 21.29], [6.11, 4.65, 20.15], [2.58, 7.04, 19.86], [0.44, 5.4, 19.35], [7.82, 2.4, 19.43], [5.28, 7.32, 19.01], [4.17, 4.05, 18.15]], "relaxed_positions_A": [[0.01, 12.5, 6.87], [2.08, 2.08, 6.74], [2.08, 2.08, 8.72], [8.34, 2.08, 8.7], [2.09, 12.5, 8.7], [2.08, 2.08, 10.69], [0.0, 12.5, 10.84], [8.33, 2.09, 12.75], [2.07, 0.01, 12.71], [2.08, 2.1, 12.86], [-0.01, 2.09, 14.86], [2.06, 0.05, 14.8], [8.31, -0.0, 14.86], [1.98, 2.07, 17.01], [8.24, 2.09, 17.07], [1.99, 0.03, 16.95], [0.01, 4.17, 6.87], [2.08, 6.25, 6.74], [2.08, 6.25, 8.72], [8.34, 6.25, 8.7], [2.09, 4.16, 8.7], [2.08, 6.25, 10.69], [0.0, 4.17, 10.84], [0.01, 6.25, 12.74], [2.09, 4.17, 12.78], [2.1, 6.25, 12.87], [0.06, 6.25, 14.84], [2.09, 4.17, 14.9], [0.01, 4.17, 14.9], [2.27, 6.39, 16.99], [0.16, 6.27, 17.03], [2.14, 4.23, 17.05], [0.01, 8.33, 6.87], [2.08, 10.41, 6.74], [2.08, 10.42, 8.72], [8.34, 10.42, 8.7], [2.09, 8.33, 8.7], [2.08, 10.42, 10.69], [0.0, 8.34, 10.84], [8.33, 10.41, 12.71], [2.09, 8.33, 12.74], [2.08, 10.42, 12.87], [8.29, 10.42, 14.8], [2.1, 8.33, 14.83], [0.02, 8.34, 14.9], [1.98, 10.51, 16.72], [8.26, 10.45, 16.99], [2.01, 8.46, 16.98], [4.18, 12.5, 6.87], [6.25, 2.08, 6.74], [6.25, 2.08, 8.72], [4.17, 2.08, 8.7], [6.25, 12.5, 8.7], [6.25, 2.08, 10.69], [4.17, 12.5, 10.84], [4.16, 2.09, 12.7], [6.25, 12.5, 12.71], [6.24, 2.08, 12.85], [4.14, 2.09, 14.8], [6.23, 12.5, 14.81], [4.14, 12.51, 14.87], [6.22, 2.05, 16.8], [4.12, 2.06, 16.92], [6.2, 12.46, 16.92], [4.18, 4.17, 6.87], [6.25, 6.25, 6.74], [6.25, 6.25, 8.72], [4.17, 6.25, 8.7], [6.25, 4.16, 8.7], [6.25, 6.25, 10.69], [4.17, 4.17, 10.84], [4.18, 6.25, 12.75], [6.26, 4.17, 12.69], [6.26, 6.26, 12.87], [4.19, 6.25, 14.86], [6.27, 4.15, 14.77], [4.17, 4.17, 14.89], [6.46, 6.08, 16.84], [4.35, 6.15, 17.01], [6.15, 4.08, 16.87], [4.18, 8.33, 6.87], [6.25, 10.41, 6.74], [6.25, 10.42, 8.72], [4.17, 10.42, 8.7], [6.25, 8.33, 8.7], [6.25, 10.42, 10.69], [4.17, 8.34, 10.84], [4.16, 10.42, 12.73], [6.26, 8.33, 12.77], [6.24, 10.41, 12.86], [4.19, 10.42, 14.83], [6.27, 8.33, 14.89], [4.19, 8.33, 14.93], [6.16, 10.36, 16.99], [4.07, 10.57, 16.95], [6.42, 8.23, 17.03], [6.62, 10.12, 31.59], [1.87, 0.75, 31.58], [1.09, 10.12, 31.4], [7.4, 0.74, 31.4], [3.23, 10.12, 29.71], [5.27, 0.74, 29.7], [0.08, 11.69, 29.03], [0.08, 8.56, 29.02], [2.62, 0.74, 28.73], [5.88, 10.13, 28.74], [1.72, 10.13, 27.03], [6.77, 0.75, 27.03], [4.25, 11.69, 26.63], [4.25, 8.56, 26.63], [1.1, 0.74, 25.96], [7.4, 10.13, 25.97], [2.11, 10.12, 24.17], [6.38, 0.75, 24.17], [5.14, 10.12, 24.17], [3.35, 0.76, 24.17], [7.4, 10.2, 22.28], [1.05, 0.76, 22.32], [4.11, 11.69, 21.76], [4.35, 8.54, 21.89], [6.71, 0.39, 21.14], [1.71, 10.12, 21.27], [5.94, 10.31, 19.74], [2.34, 1.63, 19.76], [0.48, 11.83, 18.97], [0.09, 8.52, 18.47], [4.45, 0.2, 18.39], [3.3, 9.55, 18.93], [6.62, 3.87, 31.59], [1.87, 7.0, 31.58], [1.09, 3.87, 31.4], [7.4, 7.0, 31.4], [3.23, 3.87, 29.71], [5.27, 7.0, 29.7], [0.08, 5.43, 29.03], [0.08, 2.31, 29.02], [2.62, 7.0, 28.73], [5.88, 3.88, 28.74], [1.72, 3.87, 27.03], [6.77, 7.0, 27.03], [4.25, 5.44, 26.63], [4.25, 2.31, 26.63], [1.1, 6.99, 25.96], [7.4, 3.87, 25.97], [2.11, 3.87, 24.17], [6.38, 7.0, 24.17], [5.14, 3.87, 24.17], [3.35, 7.01, 24.17], [7.53, 4.02, 22.5], [1.09, 7.25, 22.26], [4.01, 5.41, 21.83], [4.57, 2.36, 21.59], [6.78, 6.69, 21.29], [1.77, 3.51, 21.18], [6.11, 4.64, 20.1], [2.6, 6.91, 19.78], [0.43, 5.33, 19.22], [7.82, 2.36, 19.43], [5.28, 7.34, 18.93], [4.1, 4.04, 18.24]], "largest_force_eV_per_A": 0.07}, "run_times": ["structure search with the learned potential PET-MAD and D3 (160 atoms): 451 s on 16 vCPUs (AMD EPYC).", "r²SCAN+rVV10 relaxation of a slab in our DFT code, 7 runs (96 to 160 atoms): 736 to 4,361 s each on 16 vCPUs (AMD EPYC, Intel Xeon).", "r²SCAN+rVV10 single point of a slab in our DFT code, 3 runs (160 atoms): 908 to 1,846 s each on 60 vCPUs (Intel Xeon).", "r²SCAN+rVV10 single point of a slab in our DFT code, 2 runs (64 to 96 atoms): 272 to 629 s each on 16 vCPUs (AMD EPYC, Intel Xeon).", "r²SCAN+rVV10 relaxation of a slab in our DFT code, 3 runs (64 atoms): 42 to 124 s each on 16 vCPUs (AMD EPYC, Intel Xeon).", "r²SCAN+rVV10 single point of a slab in our DFT code, 2 runs (64 atoms): 65 to 99 s each on 16 vCPUs (AMD EPYC, Intel Xeon)."]}